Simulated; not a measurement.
{"formula": "RbBa2ReO6", "space_group": "P2_1/c", "property": "relaxed structure and formation energy", "method": {"name": "r²SCAN", "program": "dft", "known_error": "On oxides and halides in our tests, it missed measured formation enthalpies by 0.07 eV per atom and volumes by 1% on average. Its competing phases and elements may have used any of our builds. Put on one zero, their energies agreed within 0.13 meV per atom in nine of ten, but about one magnetic run in fifty ended in another state."}, "notes": ["A learned potential took the relaxation's first steps, and DFT finished it. No distortion of lower symmetry was looked for, except any that an order of spins or orbitals brings, so the crystal may be unstable against one.", "The values with spin–orbit coupling rest on a further run, with no atom moved. All the others leave it out.", "The hull is built from a list of measured and predicted phases of these elements, in the same method. Most of those were relaxed by a learned potential and then loosely by DFT, which in a few left the potential's cell as it was.", "In our tests the cohesive energies of 22 transition metals missed by 0.4 eV per atom on average, and a compound carries its elements' errors in proportion.", "A label such as O1 counts that element's sites, in the structure's order.", "The formation energy is relative to bcc Rb, bcc Ba, hcp Re and O₂ molecules.", "Our list of phases has no other structure of this formula, so none was compared.", "The gap in r²SCAN is typically 20 to 30% too narrow, by our tests."], "structure": {"cell": {"a": 6.047, "b": 6.517, "c": 10.525, "beta": 124.11}, "sites": [["Rb", "2a", 0, 0, 0], ["Ba", "4e", 0.2269, 0.0538, 0.7423], ["Re", "2d", 0.5, 0, 0.5], ["O", "4e", 0.206, 0.1528, 0.4641], ["O", "4e", 0.2825, 0.7367, 0.9239], ["O", "4e", 0.4069, 0.064, 0.3014]], "relaxed_in": "r²SCAN", "before_relaxation": {"source": "a calculated one from the Alexandria database", "space_group": "P2_1/c", "cell": {"a": 6.134, "b": 6.59, "c": 10.698, "beta": 124.16}, "sites": [["Rb", "2a", 0, 0, 0], ["Ba", "4e", 0.2259, 0.0527, 0.7409], ["Re", "2d", 0.5, 0, 0.5], ["O", "4e", 0.2057, 0.1537, 0.4638], ["O", "4e", 0.2813, 0.7371, 0.9224], ["O", "4e", 0.4083, 0.0655, 0.3019]]}}, "values": {"formation_energy_eV_per_atom": -2.433, "energy_above_hull_meV_per_atom": 7, "cohesive_energy_eV_per_atom": 5.37, "band_gap_eV": 2.51, "gap_is_direct": false, "least_direct_gap_eV": 2.65, "density_g_per_cm3": 6.21, "volume_Å3_per_atom": 17.17, "magnetic_order": "none", "formation_energy_with_spin_orbit_eV_per_atom": -2.427, "band_gap_with_spin_orbit_eV": 2.42, "least_direct_gap_with_spin_orbit_eV": 2.57, "dimensions_of_bonding": 3, "is_polar": false, "nearest_neighbours_Å": {"Re–O": 1.88, "Ba–O": 2.62, "Rb–O": 2.71}, "neighbours": {"Rb": "6 O (2 at 2.71, 2 at 2.75 and 2 at 2.84 Å) [RbO₆ octahedron, angles 81 to 99°]", "Ba": "8 O at 2.62 to 3.36 Å [1 more O at 3.68 Å]", "Re": "6 O (4 at 1.88 and 2 at 1.89 Å) [ReO₆ octahedron]", "O1": "1 Re at 1.88 Å, 3 Ba (1 at 2.65, 1 at 2.93 and 1 at 3.07 Å) and 1 Rb at 2.71 Å", "O2": "1 Re at 1.89 Å, 3 Ba (1 at 2.71, 1 at 2.82 and 1 at 3.36 Å) and 1 Rb at 2.84 Å", "O3": "1 Re at 1.88 Å, 2 Ba at 2.62 and 2.65 Å and 1 Rb at 2.75 Å"}, "shortest_distances_of_other_pairs_Å": {"Rb–Ba": 3.59, "Ba–Re": 3.66}, "lowest_mixture_of_other_formulas": [{"formula": "Ba16Re6O37", "space_group": "C2/m", "share_of_atoms": 0.656, "formation_energy_eV_per_atom": -2.635, "structure_is_from": "the Materials Project"}, {"formula": "Rb3ReO5", "space_group": "P3_121", "share_of_atoms": 0.3, "formation_energy_eV_per_atom": -1.967, "structure_is_by_analogy": true}, {"formula": "BaO", "space_group": "Fm-3m", "share_of_atoms": 0.044, "formation_energy_eV_per_atom": -2.759, "structure_is_from": "the Materials Project"}], "energy_above_that_mixture_meV_per_atom": 7}, "notes_on_the_results": {"notes": ["Through its 8 O, Ba shares a face with 1 Re, edges with 4 Ba and 2 Re, and corners with 6 Ba and 1 Re. Through its 6 O, Re shares faces with 2 Ba, edges with 4 Ba, and corners with 2 Ba. That count leaves out Rb.", "No moments survive from a start with parallel spins.", "The band gap is indirect, from the zone-boundary point k = (0, 0.5, 0.5) to Γ. The least direct gap lies at Γ. Here k is in the reciprocal axes of the conventional cell."]}, "run_times": {"relaxation_and_ground_state": ["The learned potential PET-MAD, first guess at the structure, which DFT may not use (20 atoms): 9 s on 4 vCPUs (AMD EPYC).", "r²SCAN single point, 2 runs (20 atoms): 16 s (24 k-points) and 35 s (36 k-points, spin-polarised) on 4 vCPUs (Intel Xeon).", "r²SCAN single point (20 atoms, 120 k-points): 21 s on 16 vCPUs (Intel Xeon).", "r²SCAN relaxation (20 atoms, 36 k-points, 5 steps): 12 s on 16 vCPUs (Intel Xeon).", "r²SCAN single point with band energies, 2 runs (20 atoms, 36 k-points): 15 s (bands at 21 k-points) and 27 s (bands at 78 k-points) on 16 vCPUs (Intel Xeon).", "r²SCAN+SOC single point with band energies (20 atoms, 24 k-points, bands at 12 k-points): 20 s on 16 vCPUs (Intel Xeon).", "Together these used 29 vCPU-minutes."]}}